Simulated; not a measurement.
{"formula": "SrIn2Ga", "space_group": "P4/nmm", "property": "orbital make-up of the electronic states", "method": {"name": "r²SCAN, with Löwdin's projections of the states", "program": "our DFT code", "known_error": "In our tests on 61 crystals, our DFT code and VASP agreed within 0.05 eV on a centre and 1 point on a share nine times in ten, but another choice of orbitals often changes a share by 10 to 60% of itself, and typically moves a centre by 0.1 eV, or by 0.3 for an early metal's d and 0.7 for a metal's p."}, "notes": ["Our DFT code projects the states on free atoms' orbitals, made orthogonal by Löwdin's method, and our own script averages over energy, so counts and shares are approximate.", "A shell's centre is the mean energy of the middle 80% of its filled states, over all its element's atoms, and its marks are the means around their 10% and 90% points. Its count includes its share of the bonds, so a formally empty shell has one too.", "Energies are from the Fermi level, and states are counted down to −17 eV. A shell may have gaps between its marks, so its centre is a mean and needn't be a level. Weight in a distant band can pull a mark far out, and the centre too.", "Densities of states are of both spins, and are converged to about 5%, except beside narrow peaks and in dips. Those at the Fermi level are averaged over about 0.1 eV, so beside a steep edge they take in its tail.", "The rest of the states lies in shells that aren't named, such as most elements' outer s, or in no orbital, as between the atoms. Most metals' empty p shells aren't projected on, so their neighbours' counts and shares take in part of that weight.", "The empty d shell of Sr is projected on for the shares, and not for the counts.", "The d shell of Sr is wide enough to take in part of the neighbours' states, so its weight at the Fermi level can be too high.", "These states are calculated without spin–orbit coupling, which would split In 5p."], "values": {"filled_shells": {"In 5s": {"electrons_per_atom": 1.3, "centre_eV": -5.3, "lower_mark_eV": -8.5, "upper_mark_eV": -1.7}, "In 5p": {"electrons_per_atom": 2.1, "centre_eV": -2.84, "lower_mark_eV": -7.4, "upper_mark_eV": -0.6}, "Ga 4s": {"electrons_per_atom": 1.2, "centre_eV": -6.44, "lower_mark_eV": -9.1, "upper_mark_eV": -2.7}, "Ga 4p": {"electrons_per_atom": 2.5, "centre_eV": -2.9, "lower_mark_eV": -6.6, "upper_mark_eV": -0.8}}, "states_at_the_fermi_level_per_eV_per_atom": 0.38, "mean_states_per_eV_per_atom_in_ranges_from_the_fermi_level": {"−1.5 to 0 eV": 0.39, "−0.3 to 0 eV": 0.32, "0 to 0.3 eV": 0.32, "0 to 1.5 eV": 0.52}, "shares_at_the_fermi_level_percent": {"In 5p": 42, "Sr 4d": 22, "In 5s": 14, "Ga 4p": 13, "Ga 4s": 5, "the rest": 4}, "states_at_the_fermi_level_per_eV_per_atom_of_its_element": {"Sr 4d": 0.34, "In 5s": 0.11, "In 5p": 0.31, "Ga 4s": 0.069, "Ga 4p": 0.2}}, "structure": {"origin_choice": 2, "cell": {"a": 4.609, "c": 10.405}, "sites": [["Sr", "2c", 0.25, 0.25, 0.2508], ["In", "2a", 0.75, 0.25, 0], ["In", "2c", 0.25, 0.25, 0.5609], ["Ga", "2c", 0.25, 0.25, 0.8351]], "relaxed_in": "r²SCAN", "starting_structure": "a calculated one from the Alexandria database"}, "ground_state": {"method": "r²SCAN", "program": "our DFT code", "energy_above_hull_meV_per_atom": 113, "magnetic_order": "none"}, "notes_on_the_results": {"notes": ["Within 1.5 eV of the Fermi level the density of states, per eV and atom and averaged over about 0.1 eV, is highest (0.69) at +0.85 eV. Within 1.5 eV of the Fermi level it is lowest (0.29) at +0.15 eV."]}, "run_times": {"this_property": ["Our DFT code, r²SCAN single point with density of states, 2 runs (8 atoms, 256 k-points, 1,372-point k-mesh for the density of states): 16 to 21 s each on 16 vCPUs (Intel Xeon).", "Of these, the runs added for the analysis of the shells (methods run: r²SCAN) used 4.3 vCPU-minutes.", "Of these, the runs added for the analysis of the Fermi level (methods run: r²SCAN) used 5.6 vCPU-minutes.", "A calculation may also rest on runs that weren't added for it."]}}